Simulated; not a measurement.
{"formula": "Zr2Cu5Al", "space_group": "Pbam", "property": "electric field gradients and quadrupole couplings", "method": {"name": "r²SCAN", "program": "dft", "known_error": "In our tests on 74 crystals, 83 quadrupole couplings of various elements lay typically 10% from the measured ones, and within 25% four times in five, though small ones can be far off."}, "notes": ["The gradients are for atoms at rest. Vzz is the tensor's principal value of largest size. A coupling is the size of eQVzz/h, for the isotope's tabulated quadrupole moment Q (Stone, IAEA, INDC(NDS)-0833, 2021). A site's number counts its element's sites in the structure's order."], "caution": "Some of these results are doubtful; see the notes after them.", "structure": {"cell": {"a": 4.788, "b": 12.207, "c": 4.031}, "sites": [["Zr", "4g", 0.2431, 0.1616, 0], ["Cu", "2b", 0, 0, 0.5], ["Cu", "4g", 0.248, 0.4357, 0], ["Cu", "4h", 0.2444, 0.3102, 0.5], ["Al", "2d", 0, 0.5, 0.5]], "relaxed_in": "r²SCAN", "starting_structure": "a calculated one from the Alexandria database"}, "values": {"sites": {"Zr": {"Vzz_1e21_V_per_m2": -2.12, "asymmetry": 0.47, "isotope": "91Zr", "quadrupole_coupling_size_MHz": 9.03, "highest_NQR_line_MHz": 2.61}, "Cu1": {"Vzz_1e21_V_per_m2": -3.48, "asymmetry": 0.73, "Vzz_axis": "along c", "isotope": "63Cu", "quadrupole_coupling_size_MHz": 18.5, "highest_NQR_line_MHz": 10.0}, "Cu2": {"Vzz_1e21_V_per_m2": 3.72, "asymmetry": 0.84, "Vzz_axis": "at 57° to its shortest bond (to Al)", "isotope": "63Cu", "quadrupole_coupling_size_MHz": 19.8, "highest_NQR_line_MHz": 11.0}, "Cu3": {"Vzz_1e21_V_per_m2": 1.55, "asymmetry": 0.29, "Vzz_axis": "towards a neighbouring Al", "isotope": "63Cu", "quadrupole_coupling_size_MHz": 8.23, "highest_NQR_line_MHz": 4.17}, "Al": {"Vzz_1e21_V_per_m2": 2.31, "asymmetry": 0.29, "isotope": "27Al", "quadrupole_coupling_size_MHz": 8.2, "highest_NQR_line_MHz": 2.42}}}, "ground_state": {"method": "r²SCAN", "program": "dft", "energy_above_hull_meV_per_atom": 60, "magnetic_order": "none"}, "notes_on_the_results": {"notes": ["By Löwdin's projections, Cu1's d orbitals hold 9.72 electrons, and dxy + dx²−y² − (dxz + dyz)/2 − dz² is −0.01, with z along the axis of Vzz; Cu2's d orbitals hold 9.67 electrons, and dxy + dx²−y² − (dxz + dyz)/2 − dz² is +0.03, with z along the axis of Vzz; Cu3's d orbitals hold 9.68 electrons, and dxy + dx²−y² − (dxz + dyz)/2 − dz² is 0.00, with z along the axis of Vzz. These counts move charge from anions to cations, so they compare only between sites with like neighbours, and to about 0.03 electron. A positive imbalance makes Vzz more positive, but uneven p orbitals, which aren't counted, often outweigh it.", "At Zr and Al, a coarser mesh of k-points may change the gradient by up to a quarter, or by 0.04 × 10²¹ V/m² where it is small.", "Where the asymmetry is near 1, Vzz's sign and axis say little."]}, "run_times": {"this_property": ["r²SCAN single point with electric field gradients, 2 runs (16 atoms): 34 s (378 k-points) and 46 s (800 k-points) on 16 vCPUs (Intel Xeon).", "r²SCAN single point (16 atoms, 378 k-points): 18 s on 16 vCPUs (AMD EPYC).", "Together these used 26 vCPU-minutes."]}}